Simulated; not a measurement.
{"formula": "Al2WO6", "space_group": "P4_2/mnm", "property": "spin–orbit splittings at the band edges", "method": {"name": "r²SCAN with spin–orbit coupling", "program": "dft", "known_error": "In our tests on 11 semiconductors with no atom heavier than tellurium, r²SCAN's split-off energies were typically 5% under the measured ones (in Carrier and Wei, arXiv:cond-mat/0403409), while its gaps are usually too narrow, and its spin splittings have had only one test against measurement (Sakano et al., arXiv:1205.3005)."}, "notes": ["The bands, and so the gap, were made self-consistent with spin–orbit coupling, with no atom moved.", "The crystal has an inversion, which with time reversal keeps every level twofold, so no band's spins are split.", "The remaining notes are on the crystal's structure and ground state.", "The gap in r²SCAN is typically 20 to 30% too narrow, by our tests."], "values": {"r²SCAN_gap_without_the_coupling_eV": 2.01, "r²SCAN_gap_with_the_coupling_eV": 2.0, "valence_top_at": "Γ", "conduction_bottom_at": "Γ", "valence_spin_splitting_meV": 0, "valence_spin_splitting_coefficient_α_eV_Å": 0, "conduction_spin_splitting_meV": 0, "conduction_spin_splitting_coefficient_α_eV_Å": 0}, "structure": {"cell": {"a": 4.486, "c": 8.604}, "sites": [["Al", "4e", 0, 0, 0.3359], ["W", "2a", 0, 0, 0], ["O", "4f", 0.3048, 0.3048, 0], ["O", "8j", 0.3017, 0.3017, 0.3338]], "relaxed_in": "r²SCAN", "starting_structure": "a calculated one from the Alexandria database"}, "ground_state": {"method": "r²SCAN", "program": "dft", "energy_above_hull_meV_per_atom": 13, "magnetic_order": "none"}, "notes_on_the_results": {"notes": ["Without the coupling, neither edge is a threefold level that lies clear of the other bands, so no split-off energy is given."]}, "run_times": {"this_property": ["r²SCAN+SOC single point with band energies (18 atoms, 75 k-points, with a search for the band edges): 50 s on 16 vCPUs (AMD EPYC)."]}}